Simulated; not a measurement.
{"formula": "C12H20MnN6O8S2", "space_group": "C2/m", "property": "orbital make-up of the electronic states", "method": {"name": "r²SCAN+rVV10, with Löwdin's projections of the states", "program": "our DFT code", "known_error": "In our tests on 61 crystals, our DFT code and VASP agreed within 0.05 eV on a centre and 1 point on a share nine times in ten, but another choice of orbitals often changes a share by 10 to 60% of itself, and typically moves a centre by 0.1 eV, or by 0.3 for an early metal's d and 0.7 for a metal's p."}, "notes": ["Our DFT code projects the states on free atoms' orbitals, made orthogonal by Löwdin's method, and our own script averages over energy, so counts and shares are approximate.", "A shell's centre is the mean energy of the middle 80% of its filled states, over all its element's atoms, and its marks are the means around their 10% and 90% points. Its count includes its share of the bonds, so a formally empty shell has one too.", "Energies are from the valence-band top, and states are counted down to −12 eV. A shell may have gaps between its marks, so its centre is a mean and needn't be a level. Weight in a distant band can pull a mark far out, and the centre too.", "The shares of the highest filled and the lowest empty state are means over any states that are degenerate with them. Those within 0.3 eV can differ, since a flatter band nearby can outweigh that state.", "The rest of the states lies in shells that aren't named, such as most elements' outer s, or in no orbital, as between the atoms. Most metals' empty p shells aren't projected on, so their neighbours' counts and shares take in part of that weight.", "The remaining notes are on the crystal's structure and ground state.", "Without a U, the gap in r²SCAN+rVV10 of a compound with moments on an open d shell can be several times too narrow.", "r²SCAN+rVV10 can choose the wrong magnetic order, or give one to a crystal that really has none."], "caution": "Some of these results are doubtful; see the notes after them.", "values": {"filled_shells": {"Mn 3d": {"electrons_per_atom": 5.2, "centre_eV": -1.67, "lower_mark_eV": -5.2, "upper_mark_eV": -0.1}, "C 2p": {"electrons_per_atom": 2.5, "centre_eV": -6.36, "lower_mark_eV": -10.1, "upper_mark_eV": -3.3}, "O 2p": {"electrons_per_atom": 4.8, "centre_eV": -5.17, "lower_mark_eV": -9.5, "upper_mark_eV": -2.4}, "N 2p": {"electrons_per_atom": 2.7, "centre_eV": -6.49, "lower_mark_eV": -10.2, "upper_mark_eV": -1.7}, "H 1s": {"electrons_per_atom": 0.5, "centre_eV": -7.57, "lower_mark_eV": -10.0, "upper_mark_eV": -5.3}, "S 3p": {"electrons_per_atom": 4.3, "centre_eV": -2.78, "lower_mark_eV": -6.6, "upper_mark_eV": -1.3}}, "shares_within_0.3_eV_of_the_valence_band_top_percent": {"Mn 3d": 69, "O 2p": 15, "N 2p": 4, "S 3p": 2, "C 2p": 1, "the rest": 7}, "shares_within_0.3_eV_of_the_conduction_band_bottom_percent": {"N 2p": 41, "C 2p": 32, "O 2p": 21, "H 1s": 2, "the rest": 3}, "shares_of_the_highest_filled_state_percent": {"Mn 3d": 67, "O 2p": 9, "N 2p": 8, "S 3p": 5, "C 2p": 1, "the rest": 10}, "shares_of_the_lowest_empty_state_percent": {"N 2p": 39, "C 2p": 36, "O 2p": 19, "H 1s": 2, "the rest": 4}, "other_spins_edge_below_the_valence_band_top_eV": 1.27, "other_spins_edge_above_the_conduction_band_bottom_eV": 0.01, "top_and_bottom_have_opposite_spins": false}, "structure": {"cell": {"a": 16.832, "b": 6.565, "c": 10.025, "beta": 113.36}, "sites": [["Mn", "2a", 0, 0, 0], ["C", "4i", 0.1021, 0, 0.4626], ["C", "4i", 0.1841, 0, 0.5924], ["C", "4i", 0.2105, 0, 0.188], ["C", "4i", 0.2519, 0, 0.8477], ["C", "4i", 0.2648, 0, 0.5882], ["C", "4i", 0.3317, 0, 0.842], ["O", "4i", 0.1037, 0, 0.7309], ["O", "4i", 0.4129, 0, 0.702], ["O", "8j", 0.0333, 0.2398, 0.8776], ["N", "4i", 0.1343, 0, 0.1448], ["N", "4i", 0.1788, 0, 0.7249], ["N", "4i", 0.3379, 0, 0.7115], ["H", "4i", 0.1142, 0, 0.3637], ["H", "4i", 0.244, 0, 0.9495], ["H", "4i", 0.275, 0, 0.4879], ["H", "4i", 0.3909, 0, 0.9388], ["H", "8j", 0.0129, 0.3249, 0.1911], ["H", "8j", 0.0664, 0.185, 0.8247], ["H", "8j", 0.0637, 0.1335, 0.4642], ["S", "4i", 0.3152, 0, 0.2479]], "relaxed_in": "r²SCAN+rVV10", "starting_structure": "a measured one from the Crystallography Open Database"}, "ground_state": {"method": "r²SCAN+rVV10", "program": "our DFT code", "energy_above_hull_meV_per_atom": 324, "magnetic_order": "ferromagnetic", "kind_of_order_is_decided_in_this_method": false}, "notes_on_the_results": {"notes": ["What a shell has below the lowest energy that is counted, as in the 2s bands of N, O and F, is left out, so its count can be short. That limit may run through a band here, so the marks and centres of C 2p and N 2p may depend on it.", "The remaining notes are on the crystal's structure and ground state.", "Its volume ends 7% smaller than in the measured structure from which it began. The calculation leaves out thermal and zero-point expansion.", "The magnetic order is undecided, since the lowest states are too close to rank with confidence."]}, "run_times": {"this_property": ["Our DFT code, r²SCAN+rVV10 single point with density of states (49 atoms, 48 k-points, 486-point k-mesh for the density of states, spin-polarised): 3.6 min on 16 vCPUs (AMD EPYC)."]}}